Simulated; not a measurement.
{"formula": "Ca2LaRhO6", "space_group": "P2_1/c", "property": "relaxed structure and formation energy", "method": {"name": "r²SCAN", "program": "dft", "known_error": "On oxides and halides in our tests, it missed measured formation enthalpies by 0.07 eV per atom and volumes by 1% on average. Its competing phases and elements may have used any of our builds. Put on one zero, their energies agreed within 0.13 meV per atom in nine of ten, but about one magnetic run in fifty ended in another state."}, "notes": ["A learned potential took the relaxation's first steps, and DFT finished it. No distortion of lower symmetry was looked for, except any that an order of spins or orbitals brings, so the crystal may be unstable against one.", "The hull is built from a list of measured and predicted phases of these elements, in the same method. Most of those were relaxed by a learned potential and then loosely by DFT, which in a few left the potential's cell as it was.", "In our tests the cohesive energies of 22 transition metals missed by 0.4 eV per atom on average, and a compound carries its elements' errors in proportion.", "A label such as O1 counts that element's sites, in the structure's order.", "The formation energy is relative to fcc Ca, double hcp La, fcc Rh and O₂ molecules.", "Our list of phases has no other structure of this formula, so none was compared.", "Without a U, r²SCAN can turn an insulating oxide or halide with moments into a metal.", "The calculation leaves out spin–orbit coupling, which is strong on Rh, and can change or remove the moments, and with them the order and any gap.", "r²SCAN can give a metal moments that are too large, or that the real one lacks, and can choose the wrong order."], "caution": "Some of these results are doubtful; see the notes after them.", "structure": {"cell": {"a": 5.585, "b": 5.952, "c": 9.919, "beta": 124.6}, "sites": [["Ca", "4e", 0.2464, 0.0536, 0.7343], ["La", "2a", 0, 0, 0], ["Rh", "2d", 0.5, 0, 0.5], ["O", "4e", 0.1555, 0.0721, 0.2752], ["O", "4e", 0.2534, 0.6714, 0.0465], ["O", "4e", 0.4226, 0.2309, 0.0796]], "relaxed_in": "r²SCAN", "before_relaxation": {"source": "a calculated one from the Alexandria database", "space_group": "P2_1/c", "cell": {"a": 5.683, "b": 5.957, "c": 9.916, "beta": 123.88}, "sites": [["Ca", "4e", 0.2669, 0.0566, 0.7454], ["La", "2a", 0, 0, 0], ["Rh", "2d", 0.5, 0, 0.5], ["O", "4e", 0.1514, 0.0617, 0.277], ["O", "4e", 0.2776, 0.6814, 0.0587], ["O", "4e", 0.4063, 0.2244, 0.0779]]}}, "values": {"formation_energy_eV_per_atom": -2.447, "energy_above_hull_meV_per_atom": 109, "cohesive_energy_eV_per_atom": 5.5, "band_gap_eV": 0.0, "states_at_fermi_level_per_eV_per_atom": 0.16, "unenhanced_sommerfeld_coefficient_mJ_per_K2_per_mol_of_atoms": 0.38, "density_g_per_cm3": 5.11, "volume_Å3_per_atom": 13.57, "magnetic_order": "ferromagnetic", "kind_of_order_is_decided_in_this_method": true, "net_moment_μB_per_formula_unit": 2.0, "dimensions_of_bonding": 3, "is_polar": false, "nearest_neighbours_Å": {"Rh–O": 1.94, "La–O": 2.3, "Ca–O": 2.31}, "neighbours": {"Ca": "7 O at 2.31 to 2.88 Å [1 more O at 3.16 Å]", "La": "6 O (2 at 2.30, 2 at 2.39 and 2 at 2.44 Å) [LaO₆ octahedron, angles 82 to 98°]", "Rh": "6 O (2 at 1.94, 2 at 1.97 and 2 at 2.00 Å) [RhO₆ octahedron]", "O1": "1 Rh at 2.00 Å, 2 Ca at 2.32 and 2.37 Å and 1 La at 2.39 Å", "O2": "1 Rh at 1.97 Å, 1 La at 2.30 Å and 3 Ca (1 at 2.31, 1 at 2.69 and 1 at 2.88 Å)", "O3": "1 Rh at 1.94 Å, 2 Ca at 2.41 and 2.59 Å and 1 La at 2.44 Å"}, "shortest_distances_of_other_pairs_Å": {"Ca–La": 3.27, "Ca–Rh": 3.35, "Ca–Ca": 3.88}, "lowest_mixture_of_other_formulas": [{"formula": "Ca5Rh3O12", "space_group": "P-62m", "share_of_atoms": 0.5, "formation_energy_eV_per_atom": -2.113, "structure_is_from": "our own calculations"}, {"formula": "La5Rh2O12", "space_group": "C2/m", "share_of_atoms": 0.237, "formation_energy_eV_per_atom": -2.791, "structure_is_from": "Alexandria"}, {"formula": "CaO", "space_group": "Fm-3m", "share_of_atoms": 0.15, "formation_energy_eV_per_atom": -3.219, "structure_is_from": "the Materials Project"}, {"formula": "La2O2(O2)", "space_group": "C2/m", "share_of_atoms": 0.113, "formation_energy_eV_per_atom": -3.141, "structure_is_by_analogy": true}], "energy_above_that_mixture_meV_per_atom": 109}, "notes_on_the_results": {"notes": ["The states at the Fermi level are averaged over about 0.1 eV. Its bands overlap so little that this average may be what gives it most of them, so they and the Sommerfeld coefficient are only rough.", "Through its 7 O, Ca shares a face with 1 La, edges with 3 Ca, 1 La and 3 Rh, and corners with 4 Ca, 2 La and 1 Rh. Through its 6 O, La shares faces with 2 Ca, edges with 2 Ca, and corners with 4 Ca and 6 Rh. Through its 6 O, Rh shares edges with 6 Ca, and corners with 2 Ca and 6 La.", "The gap depends on the magnetic order: on the k-points of the final runs in r²SCAN, an order with opposed spins at +5.9 meV per Rh has a gap of about 0.3 eV, where the given order has none.", "It has no gap, as the valence and conduction bands overlap, by at least 0.08 eV."]}, "run_times": {"relaxation_and_ground_state": ["The learned potential PET-MAD, first guess at the structure, which DFT may not use (20 atoms): 12 s on 4 vCPUs (AMD EPYC).", "r²SCAN single point, 2 runs (20 atoms): 14 s (96 k-points, light settings) and 29 s (36 k-points, spin-polarised) on 4 vCPUs (AMD EPYC).", "r²SCAN single point, 17 runs (spin-polarised): from 10 s (20 atoms, 96 k-points, light settings) to 6.9 min (80 atoms, 108 k-points) on 16 vCPUs (AMD EPYC), summing to 17 min.", "r²SCAN relaxation, 4 runs (spin-polarised): from 40 s (40 atoms, 36 k-points, 7 steps) to 2.0 min (80 atoms, 24 k-points, 5 steps) on 16 vCPUs (AMD EPYC), summing to 4.8 min.", "r²SCAN single point with band energies, 3 runs (20 atoms, 432 k-points, spin-polarised): from 46 s (bands at 56 k-points) to 64 s (bands at 256 k-points) on 16 vCPUs (AMD EPYC), summing to 2.8 min.", "Together these used 6.6 vCPU-hours."]}}